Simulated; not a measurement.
{"formula": "HfZrCo2H6", "space_group": "Amm2", "property": "Bader charges", "method": {"name": "r²SCAN, with Bader's analysis of the density", "program": "our DFT code", "known_error": "In our tests on over 100 crystals, our DFT code's and VASP's mean charges of an element differed by 0.01 e in the median, and by about 0.3 e at most, in perchlorates, where our DFT code's match a calculation with all the electrons."}, "notes": ["Sites are numbered by element in the order of the structure's list, and are given only where an element's atoms differ by 0.05 e or more.", "A Bader charge is not an oxidation state: in a salt it's usually smaller, and in an alloy it also counts how the atoms share the space.", "Our own script averages the atoms' charges, and gives any maximum of the density on a bond between two like atoms of a non-metal or metalloid to those atoms.", "Electrons between the atoms, as in an electride, count as an atom's unless the density has a maximum there.", "The values leave out spin–orbit coupling.", "The remaining notes are on the crystal's structure and ground state.", "r²SCAN can give a metal moments that are too large, or that the real one lacks, and can choose the wrong order."], "values": {"mean_charges_e": {"Hf": 1.91, "Zr": 1.83, "Co": -0.24, "H": -0.54}, "charges_of_unlike_sites_e": {"H1": -0.5, "H2": -0.5, "H3": -0.56, "H4": -0.56}, "mean_basin_volumes_Å3": {"Hf": 12.2, "Zr": 12.3, "Co": 12.3, "H": 4.9}}, "structure": {"cell": {"a": 4.332, "b": 3.458, "c": 10.465}, "sites": [["Hf", "2a", 0, 0, 0], ["Zr", "2b", 0.5, 0, 0.2647], ["Co", "2a", 0, 0, 0.7068], ["Co", "2b", 0.5, 0, 0.5565], ["H", "2a", 0, 0, 0.2053], ["H", "2b", 0.5, 0, 0.0553], ["H", "4c", 0.2457, 0, 0.443], ["H", "4c", 0.2481, 0, 0.8232]], "relaxed_in": "r²SCAN", "starting_structure": "a calculated one, made by putting other elements into a structure from the Materials Project or the Crystallography Open Database and relaxing it with the learned potential PET-OMat"}, "ground_state": {"method": "r²SCAN", "program": "our DFT code", "energy_above_hull_meV_per_atom": 0, "magnetic_order": "antiferromagnetic"}, "run_times": {"this_property": ["Our DFT code, r²SCAN single point with Bader charges (20 atoms, 576 k-points, spin-polarised): 37 s on 16 vCPUs (AMD EPYC)."]}}